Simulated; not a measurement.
{"formula": "NaAgZn2Br6", "space_group": "C2/c", "property": "relaxed structure and formation energy", "method": {"name": "r²SCAN+rVV10", "program": "dft"}, "notes": ["A learned potential took the relaxation's first steps, and DFT finished it. No distortion of lower symmetry was looked for, except any that an order of spins or orbitals brings, so the crystal may be unstable against one.", "The hull is built from a list of measured and predicted phases of these elements, in the same method. Most of those were relaxed by a learned potential and then loosely by DFT, which in a few left the potential's cell as it was.", "In our tests the cohesive energies of 22 transition metals missed by 0.4 eV per atom on average, and a compound carries its elements' errors in proportion.", "A label such as Br1 counts that element's sites, in the structure's order.", "The formation energy is relative to bcc Na, fcc Ag, hcp Zn and solid Br₂.", "Our list of phases has no other structure of this formula, so none was compared.", "r²SCAN+rVV10 puts Cu's and Ag's filled d levels too high, so such a compound's gap is typically 1 to 2 eV too narrow, and can close."], "values": {"formation_energy_eV_per_atom": -1.034, "energy_above_hull_meV_per_atom": 21, "cohesive_energy_eV_per_atom": 2.69, "band_gap_eV": 2.64, "gap_is_direct": false, "least_direct_gap_eV": 2.71, "density_g_per_cm3": 4.44, "volume_Å3_per_atom": 27.71, "magnetic_order": "none", "dimensions_of_bonding": 3, "is_polar": false, "nearest_neighbours_Å": {"Zn–Br": 2.37, "Ag–Br": 2.79, "Na–Br": 2.87}, "neighbours": {"Na": "6 Br (2 at 2.87, 2 at 2.97 and 2 at 2.98 Å) [NaBr₆ octahedron, angles 80 to 100°]", "Ag": "6 Br (2 at 2.79, 2 at 2.83 and 2 at 2.94 Å) [AgBr₆ octahedron, angles 81 to 102°]", "Zn": "4 Br (1 at 2.37, 1 at 2.39 and 2 at 2.46 Å) [ZnBr₄ tetrahedron, angles 105 to 113°]", "Br1": "1 Zn at 2.39 Å, 2 Ag at 2.83 and 2.94 Å and 1 Na at 2.97 Å", "Br2": "1 Zn at 2.37 Å, 1 Ag at 2.79 Å and 1 Na at 2.87 Å", "Br3": "2 Zn at 2.46 Å (113° apart) and 1 Na at 2.98 Å"}, "lowest_mixture_of_other_formulas": [{"formula": "ZnBr2", "space_group": "I4_1/acd", "share_of_atoms": 0.45, "formation_energy_eV_per_atom": -1.011, "structure_is_from": "the Materials Project"}, {"formula": "Na2ZnBr4", "space_group": "Pnma", "share_of_atoms": 0.35, "formation_energy_eV_per_atom": -1.464, "structure_is_from": "the Materials Project"}, {"formula": "AgBr", "space_group": "Fm-3m", "share_of_atoms": 0.2, "formation_energy_eV_per_atom": -0.436, "structure_is_from": "the Materials Project"}], "energy_above_that_mixture_meV_per_atom": 21}, "structure": {"cell": {"a": 13.362, "b": 12.137, "c": 6.987, "beta": 102}, "sites": [["Na", "4e", 0, 0.2308, 0.25], ["Ag", "4e", 0, 0.6033, 0.25], ["Zn", "8f", 0.2004, 0.0883, 0.7899], ["Br", "8f", 0.1171, 0.4188, 0.1359], ["Br", "8f", 0.1353, 0.2517, 0.6256], ["Br", "8f", 0.1326, 0.0724, 0.0904]], "relaxed_in": "r²SCAN+rVV10", "before_relaxation": {"source": "a calculated one from the Alexandria database", "space_group": "C2/c", "cell": {"a": 13.684, "b": 12.656, "c": 7.143, "beta": 103.68}, "sites": [["Na", "4e", 0, 0.2276, 0.25], ["Ag", "4e", 0, 0.6089, 0.25], ["Zn", "8f", 0.2039, 0.0882, 0.7918], ["Br", "8f", 0.1139, 0.4177, 0.132], ["Br", "8f", 0.1343, 0.2472, 0.6305], ["Br", "8f", 0.1367, 0.0671, 0.0854]]}}, "notes_on_the_results": {"notes": ["Through its 6 Br, Na shares edges with 3 Ag, and corners with 8 Zn. Through its 6 Br, Ag shares edges with 3 Na and 2 Ag, and corners with 6 Zn. Through its 4 Br, Zn shares corners with 4 Na, 3 Ag and 2 Zn (Zn–Br–Zn 113°).", "No moments survive from a start with parallel spins.", "The band gap is indirect, from the zone-boundary point k = (1, 0, 0) to Γ. The least direct gap lies at Γ. Here k is in the reciprocal axes of the conventional cell."], "on_the_method": {"known_error": "On compounds with a large volume per atom in our tests, it missed measured formation enthalpies by 0.06 eV per atom and volumes by 1.7% on average. Its competing phases and elements may have used any of our builds. Put on one zero, their energies agreed within 0.13 meV per atom in nine of ten, but about one magnetic run in fifty ended in another state."}}, "run_times": {"relaxation_and_ground_state": ["The learned potential PET-MAD, first guess at the structure, which DFT may not use (20 atoms): 8 s on 4 vCPUs (Intel Xeon).", "r²SCAN+rVV10 single point, 2 runs (20 atoms): 14 s (24 k-points, spin-polarised) and 17 s (75 k-points) on 16 vCPUs (Intel Xeon).", "r²SCAN+rVV10 relaxation (20 atoms, 24 k-points, 6 steps): 18 s on 16 vCPUs (Intel Xeon).", "r²SCAN+rVV10 single point with band energies, 2 runs (20 atoms, 24 k-points): 11 s (bands at 10 k-points) and 30 s (bands at 56 k-points) on 16 vCPUs (Intel Xeon).", "Together these used 25 vCPU-minutes."]}}